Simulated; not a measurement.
{"material": "amorphous SiO₂/largely crystalline HfO₂ with an oxide layer of 50% Mg and 50% Ti", "family": "dipole layers between amorphous silica and largely crystalline hafnia", "design": {"dopant": "Mg", "codopant": "Ti", "share": 50}, "added_cations_1e14_per_cm2": {"Mg": 3.63, "Ti": 3.63}, "method": "Learned potentials made this structure. NEP89 quenched the two films, and PET-MAD relaxed them, and then, with every mass set to 25 u, melted the middle of the stack at 5000 K, held it at 3200 K for 4.5 ps, cooled it to 1400 K in 9 ps and then to 100 K, and relaxed it. r²SCAN at 500 eV (PAW, Γ point, dipole correction) then relaxed it for up to 12 steps, towards 0.12 eV/Å. Atoms tagged 0 stayed where the potentials put them, and those tagged 2 moved as one body. The undoped stacks' and crystalline oxides' values were calculated beforehand in the DFT code, with the same PAW files. A threshold shift is the vacuum step of a blank, which is the same stack with a layer of HfO₂, less this stack's.", "check_against_measurements": "This method missed its check: for six elements, differences between mean shifts were 0.32 V off, where 0.25 was allowed and predicting no change gives 0.44. That supports a large change's direction, and not its size. The other quantities are unchecked. Measured with Ti alone, in other stacks: about +0.25 V for 1 nm of its oxide (Maeng et al., Applied Physics Letters 96, 082905, 2010).", "limits": "There is no silicon channel, gate metal or fixed charge, and the layer was put at the interface by hand. The potentials have no explicit long-range electrostatics. PET-MAD's energies favour large dipoles more than r²SCAN's do, so it probably exaggerates differences between layers. The slab's free faces can set its gap. The melt's height is fixed by an assumed volume for each oxide, which the added thickness mostly repeats.", "note": "This is one small glass. Its step scatters from glass to glass by 0.6 to 1.2 V, depending on the layer, so only the mean of many is a prediction. A state's shares are as the DFT code divides it among the atoms, and another division would give other shares.", "zero_of_the_shifts": "The blank only adds HfO₂ to HfO₂, which should shift nothing, yet its vacuum step lies 0.26 ± 0.05 V from that of the stack with no layer, for an unknown cause. So the zero of these shifts is unsure by about that much, and those from the blank were mostly more negative than the measured ones. This layer's mean shift is negative from the blank and positive from the stack with no layer, so the calculation doesn't show which way it moves a threshold.", "threshold_shift_of_all_cells_V": {"mean": -0.203, "standard_error": 0.084, "cells": 128, "mean_from_the_stack_with_no_layer": 0.062}, "r2SCAN": {"vacuum_step_hafnia_less_silica_eV": -2.33, "slab_gap_eV": 2.697, "highest_filled_state_shares": {"O": 0.94, "Si": 0.04, "Hf": 0.0, "Ti": 0.0, "Mg": 0.02}, "lowest_empty_state_shares": {"O": 0.19, "Si": 0.02, "Hf": 0.01, "Ti": 0.78, "Mg": 0.0}, "threshold_shift_V": 1.228, "largest_force_left_eV_per_angstrom": 0.113, "dopants": {"Mg": {"effective_coordination_number": 3.51, "oxygen_bond_angstrom": 1.973, "share_of_its_oxygens_on_Si": 0.75, "share_of_its_oxygens_on_Hf": 0.17}, "Ti": {"effective_coordination_number": 4.53, "oxygen_bond_angstrom": 1.894, "share_of_its_oxygens_on_Si": 0.43, "share_of_its_oxygens_on_Hf": 0.52}}, "Si_O_Si_bridges": 39, "oxygens_on_one_Si": 18, "O_O_bonds": 0}, "structure_from_the_learned_potentials": {"cell_angstrom": [10.5, 10.5, 28.0], "elements": "O Si O Si O O Si Si O Si O Si O O O O Si O O O O Si Si O O O Si O O O O O Si O O O O Si O O O O Si O O Si Si Si O O O Si O O Si O O O O O O Si Si O O O O O Si Si Si Si O O O O O Hf O Hf O Hf O O O O Hf O O O Hf O O O Hf Hf O O O O O Hf O O O Hf O O O O O Hf Hf Hf Hf Hf Hf O O Hf O O O O Hf Hf O Hf O O Hf O Hf O O O O Hf Hf Hf O O O O Ti Ti Mg O Mg O O O O Ti O O Mg O O Mg Ti O O O", "tags": "11000111100000111010100001100110101010001001010000001100100111111111110012121112111122121221121111122122122212211212212221221212222211112212121111111111111111111111", "positions_angstrom": [[10.382, 0.075, 12.101], [7.295, 3.676, 10.646], [5.775, 4.204, 5.32], [0.482, 7.724, 5.963], [7.397, 4.171, 7.33], [6.563, 2.718, 11.766], [5.495, 9.292, 10.747], [8.646, 7.316, 13.457], [0.476, 4.804, 14.212], [7.151, 4.893, 5.883], [1.87, 5.605, 8.199], [2.647, 4.184, 8.209], [4.549, 8.046, 6.221], [10.038, 4.964, 7.195], [7.02, 2.687, 9.39], [6.531, 5.154, 10.292], [6.333, 6.615, 9.631], [0.224, 9.252, 5.419], [7.658, 7.564, 9.394], [6.677, 8.81, 7.334], [9.866, 7.249, 12.399], [1.114, 0.074, 5.872], [10.056, 5.0, 5.564], [2.691, 8.866, 8.124], [0.391, 0.531, 7.24], [2.878, 3.727, 9.75], [5.321, 2.644, 12.756], [0.072, 7.45, 7.539], [1.223, 1.496, 5.09], [10.301, 6.008, 9.702], [1.268, 9.773, 10.16], [8.544, 4.627, 5.059], [2.646, 8.953, 9.732], [0.797, 4.043, 5.083], [5.346, 1.478, 13.896], [3.434, 2.932, 5.375], [6.645, 9.902, 9.756], [5.918, 7.465, 6.852], [4.088, 4.281, 7.474], [10.306, 6.548, 5.081], [7.105, 8.112, 17.344], [8.363, 1.619, 7.425], [0.286, 5.98, 8.219], [3.935, 2.583, 11.913], [2.669, 10.062, 5.925], [1.444, 3.601, 13.765], [9.507, 0.617, 8.047], [7.537, 9.067, 8.68], [5.611, 6.534, 8.145], [2.092, 7.518, 5.911], [8.942, 9.605, 8.152], [4.738, 3.371, 6.277], [1.639, 1.726, 10.873], [9.896, 1.067, 9.58], [7.131, 2.637, 7.814], [1.788, 3.089, 7.337], [1.743, 3.955, 12.183], [5.706, 2.26, 7.048], [6.842, 6.506, 5.915], [7.696, 6.014, 12.976], [4.008, 9.729, 10.24], [0.492, 0.63, 10.685], [6.857, 5.018, 13.987], [5.434, 7.597, 10.694], [8.759, 3.928, 11.125], [5.763, 9.759, 12.26], [9.055, 6.843, 14.979], [2.408, 7.658, 10.645], [1.692, 8.508, 14.753], [2.571, 3.005, 11.149], [1.808, 2.898, 5.699], [3.081, 8.616, 6.559], [9.365, 2.666, 18.736], [2.014, 9.112, 22.937], [6.58, 5.804, 17.104], [5.514, 9.11, 22.933], [7.325, 3.476, 17.476], [0.261, 7.747, 18.912], [8.752, 8.119, 19.139], [3.765, 2.712, 22.499], [10.149, 1.316, 16.373], [3.428, 2.213, 18.835], [5.465, 2.757, 18.94], [5.066, 3.539, 15.989], [3.767, 4.182, 21.108], [7.266, 4.18, 21.117], [7.487, 9.724, 18.405], [2.023, 6.669, 22.881], [5.516, 5.72, 19.289], [0.264, 4.185, 21.12], [7.264, 2.708, 22.503], [3.626, 1.04, 17.218], [5.955, 0.072, 19.267], [9.014, 6.668, 22.888], [5.558, 7.499, 16.234], [0.194, 1.047, 18.354], [5.801, 9.242, 15.115], [7.556, 0.91, 17.256], [2.278, 7.924, 18.937], [2.018, 3.86, 22.929], [7.268, 1.455, 20.917], [8.526, 2.633, 16.092], [3.773, 6.71, 20.923], [0.257, 1.459, 20.922], [2.152, 0.406, 19.24], [5.517, 5.299, 21.405], [0.262, 9.43, 21.123], [7.267, 6.708, 20.926], [8.154, 0.952, 14.454], [3.763, 9.43, 21.116], [9.012, 3.859, 22.937], [0.106, 4.334, 18.458], [3.549, 6.287, 18.649], [3.766, 7.961, 22.51], [2.841, 9.536, 17.738], [0.264, 7.963, 22.516], [9.014, 5.3, 21.413], [1.433, 2.737, 18.46], [5.516, 1.416, 22.869], [7.265, 7.96, 22.513], [3.763, 1.455, 20.917], [8.983, 0.252, 19.315], [7.267, 9.427, 21.118], [5.516, 6.666, 22.882], [10.096, 0.566, 14.126], [0.263, 2.712, 22.507], [1.779, 5.409, 19.312], [5.515, 0.044, 21.4], [0.266, 6.711, 20.931], [9.012, 9.111, 22.941], [2.013, 0.047, 21.406], [5.512, 3.858, 22.93], [7.344, 2.055, 18.923], [4.436, 8.192, 17.816], [3.991, 6.05, 16.513], [8.944, 5.308, 19.307], [2.013, 1.42, 22.874], [9.013, 0.048, 21.406], [7.448, 6.521, 18.77], [2.018, 5.301, 21.407], [3.469, 5.994, 13.581], [9.011, 1.417, 22.88], [2.726, 9.217, 15.793], [3.678, 4.187, 18.203], [5.52, 4.232, 17.547], [4.085, 5.032, 14.843], [9.745, 5.5, 11.38], [0.321, 9.388, 14.727], [4.104, 1.912, 15.459], [1.336, 7.044, 15.362], [0.075, 6.338, 17.544], [7.96, 8.79, 13.531], [2.207, 8.472, 13.219], [10.452, 5.895, 15.607], [0.596, 9.482, 17.879], [2.853, 3.486, 14.64], [0.781, 8.469, 11.796], [5.881, 6.112, 14.729], [5.487, 4.171, 13.441], [3.461, 7.315, 12.212], [6.662, 10.136, 13.864], [7.807, 3.953, 14.718], [0.706, 2.168, 13.899], [9.969, 4.133, 16.546]]}, "structure_after_r2SCAN": {"cell_angstrom": [10.5, 10.5, 28.0], "elements": "O Si O Si O O Si Si O Si O Si O O O O Si O O O O Si Si O O O Si O O O O O Si O O O O Si O O O O Si O O Si Si Si O O O Si O O Si O O O O O O Si Si O O O O O Si Si Si Si O O O O O Hf O Hf O Hf O O O O Hf O O O Hf O O O Hf Hf O O O O O Hf O O O Hf O O O O O Hf Hf Hf Hf Hf Hf O O Hf O O O O Hf Hf O Hf O O Hf O Hf O O O O Hf Hf Hf O O O O Ti Ti Mg O Mg O O O O Ti O O Mg O O Mg Ti O O O", "tags": "11000111100000111010100001100110101010001001010000001100100111111111110012121112111122121221121111122122122212211212212221221212222211112212121111111111111111111111", "positions_angstrom": [[10.28, 0.16, 12.033], [7.258, 3.734, 10.64], [5.775, 4.204, 5.32], [0.482, 7.724, 5.963], [7.397, 4.171, 7.33], [6.467, 2.803, 11.744], [5.438, 9.379, 10.676], [8.464, 7.552, 13.293], [0.24, 5.024, 13.962], [7.151, 4.893, 5.883], [1.87, 5.605, 8.199], [2.647, 4.184, 8.209], [4.549, 8.046, 6.221], [10.038, 4.964, 7.195], [7.041, 2.72, 9.394], [6.478, 5.197, 10.295], [6.299, 6.657, 9.637], [0.224, 9.252, 5.419], [7.641, 7.586, 9.422], [6.677, 8.81, 7.334], [9.706, 7.41, 12.277], [1.114, 0.074, 5.872], [10.056, 5.0, 5.564], [2.691, 8.866, 8.124], [0.391, 0.531, 7.24], [2.891, 3.729, 9.731], [5.216, 2.814, 12.708], [0.072, 7.45, 7.539], [1.223, 1.496, 5.09], [10.284, 6.001, 9.698], [1.203, 9.846, 10.096], [8.544, 4.627, 5.059], [2.579, 9.012, 9.7], [0.797, 4.043, 5.083], [5.238, 1.686, 13.879], [3.434, 2.932, 5.375], [6.625, 9.944, 9.712], [5.918, 7.465, 6.852], [4.088, 4.281, 7.474], [10.306, 6.548, 5.081], [6.837, 8.434, 17.209], [8.363, 1.619, 7.425], [0.286, 5.98, 8.219], [3.812, 2.671, 11.936], [2.669, 10.062, 5.925], [1.23, 3.793, 13.626], [9.507, 0.617, 8.047], [7.537, 9.067, 8.68], [5.611, 6.534, 8.145], [2.092, 7.518, 5.911], [8.942, 9.605, 8.152], [4.738, 3.371, 6.277], [1.6, 1.761, 10.862], [9.854, 1.142, 9.551], [7.131, 2.637, 7.814], [1.788, 3.089, 7.337], [1.602, 4.064, 12.052], [5.706, 2.26, 7.048], [6.842, 6.506, 5.915], [7.456, 6.3, 12.826], [3.937, 9.788, 10.206], [0.441, 0.695, 10.647], [6.629, 5.288, 13.825], [5.39, 7.684, 10.662], [8.691, 4.002, 11.205], [5.63, 9.93, 12.172], [8.854, 7.084, 14.826], [2.31, 7.717, 10.596], [1.53, 8.738, 14.616], [2.483, 3.069, 11.119], [1.808, 2.898, 5.699], [3.081, 8.616, 6.559], [9.161, 3.002, 18.515], [1.804, 9.495, 22.742], [6.387, 6.117, 16.922], [5.304, 9.493, 22.738], [7.132, 3.8, 17.284], [0.052, 8.058, 18.697], [8.559, 8.47, 18.922], [3.555, 3.096, 22.304], [9.946, 1.583, 16.216], [3.217, 2.55, 18.643], [5.254, 3.091, 18.757], [4.85, 3.828, 15.84], [3.557, 4.565, 20.913], [7.057, 4.564, 20.922], [7.281, 10.065, 18.192], [1.813, 7.052, 22.686], [5.314, 6.056, 19.099], [0.054, 4.568, 20.925], [7.054, 3.091, 22.308], [3.427, 1.335, 17.063], [5.76, 0.43, 19.067], [8.804, 7.051, 22.693], [5.34, 7.769, 16.054], [-0.002, 1.371, 18.172], [5.64, 9.488, 14.974], [7.341, 1.239, 17.042], [2.062, 8.242, 18.763], [1.808, 4.244, 22.734], [7.058, 1.839, 20.722], [8.347, 2.93, 15.914], [3.563, 7.093, 20.727], [0.047, 1.842, 20.727], [1.946, 0.746, 19.074], [5.307, 5.682, 21.21], [0.052, 9.814, 20.928], [7.057, 7.092, 20.731], [7.973, 1.186, 14.3], [3.553, 9.813, 20.921], [8.802, 4.242, 22.742], [-0.095, 4.664, 18.263], [3.343, 6.617, 18.455], [3.556, 8.344, 22.314], [2.651, 9.839, 17.588], [0.054, 8.347, 22.321], [8.804, 5.683, 21.217], [1.23, 3.069, 18.257], [5.306, 1.799, 22.674], [7.055, 8.344, 22.318], [3.553, 1.838, 20.722], [8.757, 0.614, 19.119], [7.057, 9.811, 20.923], [5.306, 7.049, 22.687], [9.902, 0.751, 13.991], [0.053, 3.095, 22.312], [1.552, 5.754, 19.119], [5.306, 0.427, 21.204], [0.057, 7.094, 20.736], [8.802, 9.494, 22.746], [1.803, 0.43, 21.21], [5.302, 4.241, 22.734], [7.136, 2.381, 18.718], [4.225, 8.469, 17.66], [3.765, 6.35, 16.328], [8.75, 5.667, 19.117], [1.803, 1.803, 22.678], [8.803, 0.431, 21.211], [7.245, 6.869, 18.579], [1.808, 5.684, 21.212], [3.208, 6.138, 13.404], [8.801, 1.8, 22.685], [2.564, 9.437, 15.663], [3.466, 4.517, 18.029], [5.321, 4.551, 17.384], [3.847, 5.261, 14.7], [9.711, 5.567, 11.389], [0.156, 9.601, 14.644], [3.909, 2.174, 15.322], [1.189, 7.243, 15.163], [-0.139, 6.65, 17.325], [7.854, 9.056, 13.39], [2.089, 8.701, 13.104], [10.268, 6.137, 15.394], [0.408, 9.809, 17.705], [2.607, 3.716, 14.552], [0.676, 8.539, 11.679], [5.629, 6.374, 14.55], [5.302, 4.384, 13.291], [3.386, 7.531, 12.143], [6.524, 10.386, 13.741], [7.595, 4.238, 14.558], [0.486, 2.369, 13.774], [9.814, 4.411, 16.347]]}, "run_times": ["melt and quench of 2 cells with the learned potential PET-MAD, 64 runs (164 atoms): 3,174 to 5,339 s each on 4 vCPUs (AMD EPYC, Intel Xeon).", "r²SCAN relaxation, 128 runs (164 atoms): 105 to 850 s each on 16 vCPUs (AMD EPYC, Intel Xeon).", "HSE06 single point, 4 runs (164 atoms): 424 to 1,184 s each on 16 vCPUs (AMD EPYC, Intel Xeon)."]}